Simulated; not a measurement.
{"formula": "Ta5Ge3", "space_group": "I4/mcm", "property": "relaxed structure and formation energy", "method": {"name": "r²SCAN", "program": "our DFT code", "known_error": "On alloys and other crystals with few anions or none in our tests, it missed measured formation enthalpies by 0.05 eV per atom and volumes by 1.5% on average."}, "notes": ["A learned potential took the relaxation's first steps, and DFT finished it. No distortion of lower symmetry was looked for, except any that an order of spins or orbitals brings, so the crystal may be unstable against one.", "The values with spin–orbit coupling rest on a further run, with no atom moved. All the others leave it out. In our tests on six compounds, our DFT code and VASP differed by 0.01 eV per atom on average in the coupling's effect on the formation energy.", "The hull is built from a list of measured and predicted phases of these elements, in the same method. Most of those were relaxed by a learned potential and then loosely by DFT, which in a few left the potential's cell as it was.", "In our tests the cohesive energies of 22 transition metals missed by 0.4 eV per atom on average, and a compound carries its elements' errors in proportion.", "The states at the Fermi level are averaged over about 0.1 eV.", "A label such as Ta1 counts that element's sites, in the structure's order.", "The formation energy is relative to bcc Ta and diamond Ge.", "The relaxed crystal is itself among the listed phases, one from the Materials Project."], "values": {"formation_energy_eV_per_atom": -0.398, "energy_above_hull_meV_per_atom": 21, "cohesive_energy_eV_per_atom": 6.82, "band_gap_eV": 0.0, "states_at_fermi_level_per_eV_per_atom": 0.41, "unenhanced_sommerfeld_coefficient_mJ_per_K2_per_mol_of_atoms": 0.97, "density_g_per_cm3": 14.15, "volume_Å3_per_atom": 16.47, "magnetic_order": "none", "formation_energy_with_spin_orbit_eV_per_atom": -0.413, "band_gap_with_spin_orbit_eV": 0.0, "states_at_fermi_level_with_spin_orbit_per_eV_per_atom": 0.32, "dimensions_of_bonding": 3, "is_polar": false, "nearest_neighbours_Å": {"Ge–Ge": 2.58, "Ta–Ta": 2.58, "Ta–Ge": 2.68}, "neighbours": {"Ta1": "10 Ta (2 at 2.58 and 8 at 3.17 Å) and 4 Ge at 2.71 Å", "Ta2": "6 Ge (2 at 2.68, 2 at 2.70 and 2 at 2.96 Å) and 9 Ta at 2.89 to 3.36 Å", "Ge1": "2 Ge at 2.58 Å and 8 Ta at 2.70 Å", "Ge2": "10 Ta (4 at 2.68, 2 at 2.71 and 4 at 2.96 Å)"}, "lowest_mixture_of_other_formulas": [{"formula": "Ta2Ge", "space_group": "Pnma", "share_of_atoms": 0.75, "formation_energy_eV_per_atom": -0.383, "structure_is_from": "OQMD"}, {"formula": "TaGe", "space_group": "P2_13", "share_of_atoms": 0.25, "formation_energy_eV_per_atom": -0.316, "structure_is_from": "Alexandria"}], "energy_above_that_mixture_meV_per_atom": -32}, "measured": ["Measured: band gap 0 eV (α, metallic, no gap)."], "structure": {"cell": {"a": 10.106, "c": 5.16}, "sites": [["Ta", "4b", 0, 0.5, 0.25], ["Ta", "16k", 0.0745, 0.2231, 0], ["Ge", "4a", 0, 0, 0.25], ["Ge", "8h", 0.1667, 0.6667, 0]], "relaxed_in": "r²SCAN", "before_relaxation": {"source": "a calculated one from the Materials Project", "space_group": "I4/mcm", "cell": {"a": 10.113, "c": 5.162}, "sites": [["Ta", "4b", 0, 0.5, 0.25], ["Ta", "16k", 0.0748, 0.2233, 0], ["Ge", "4a", 0, 0, 0.25], ["Ge", "8h", 0.1666, 0.6666, 0]]}}, "notes_on_the_results": {"notes": ["The crystal lies 21 meV per atom above another structure of this formula, one from our own calculations in space group I4/mcm too but with its atoms arranged differently. That structure has a formation energy of −0.418 eV per atom and 16.5 Å³ per atom, and is listed with 16 atoms in its primitive cell. On its own mesh of k-points, that structure's gap is zero in r²SCAN.", "No lower state came from starting with parallel spins."]}, "run_times": {"relaxation_and_ground_state": ["Our DFT code, r²SCAN single point, 5 runs (16 atoms): from 19 s (160 k-points, light settings) to 1.7 min (160 k-points, spin-polarised, light settings) on 4 vCPUs (Intel Xeon), summing to 4.4 min.", "Our DFT code, r²SCAN relaxation (16 atoms, 160 k-points, 5 steps): 35 s on 16 vCPUs (AMD EPYC).", "Our DFT code, r²SCAN single point with band energies (16 atoms, 160 k-points, bands at 129 k-points): 24 s on 16 vCPUs (Intel Xeon).", "Our DFT code, r²SCAN single point with density of states (16 atoms, 81 k-points, 648-point k-mesh for the density of states): 13 s on 16 vCPUs (AMD EPYC).", "Our DFT code, r²SCAN+SOC single point with density of states (16 atoms, 81 k-points, 648-point k-mesh for the density of states): 4.0 min on 16 vCPUs (Intel Xeon).", "Together these used 1.7 vCPU-hours."]}}